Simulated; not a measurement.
{"formula": "TlInSe2", "space_group": "I4/mcm", "property": "relaxed structure and ground state", "method": {"name": "vdW-DF3-opt2", "program": "VASP 6.6.1", "in_general": "The crystal is relaxed with density functional theory in VASP, a plane-wave PAW code, using vdW-DF3-opt2, a nonlocal van der Waals functional, with spin. DFT starts from a learned potential's guess (PET-MAD or PET-OMat) where that lies near the starting structure, and from the starting structure too where the guess goes far. A few collinear magnetic orders are tried wherever a moment survives, and the relaxation keeps the starting symmetry unless such an order lowers it. All this is at 0 K, for perfectly ordered crystals, without zero-point energy, spin–orbit coupling or a Hubbard U. VASP gives the energies, forces and stresses, and our own optimiser moves the atoms and the cell, with the stress corrected for the finite cutoff.", "caveats": ["Spin–orbit coupling, which is left out, may narrow or close this gap. In our tests on 202 insulators with thallium, pooled over methods from PBE and r²SCAN to hybrids and G₀W₀, it took 0.15 eV off the gap in the median, and up to 1.0."]}, "structure": {"cell": {"a": 8.054, "c": 6.891}, "sites": [["Tl", "4a", 0, 0, 0.25], ["In", "4b", 0, 0.5, 0.25], ["Se", "8h", 0.176, 0.676, 0]], "relaxed_in": "vdW-DF3-opt2", "starting_structure": "a measured one from the Crystallography Open Database", "before_relaxation": {"space_group": "I4/mcm", "cell": {"a": 8.064, "c": 6.833}, "sites": [["Tl", "4a", 0, 0, 0.25], ["In", "4b", 0, 0.5, 0.25], ["Se", "8h", 0.174, 0.674, 0]]}}, "values": {"volume_Å3_per_atom": 27.94, "density_g_per_cm3": 7.09, "formation_energy_eV_per_atom": -0.511, "band_gap_eV": 0.56, "least_direct_gap_eV": 0.56, "magnetic_order": "none"}, "measured": ["Measured at an unlisted temperature: a = 8.064 Å and c = 6.833 Å (Banys et al., Materials Letters 9, 269, 1990; COD 1537727). The relaxed volume is 0.6% larger. In the measured cell, the relaxed fractional coordinates put every atom within 0.03 Å of its measured place."], "notes_on_the_results": {"notes": ["Relaxed TlInSe₂: space group I4/mcm, 8 atoms in the primitive cell, 27.94 Å³ per atom, 7.09 g/cm³", "Neighbours: Tl has 8 Se at 3.43 Å and 2 Tl at 3.45 Å. In has 4 Se at 2.64 Å [InSe₄ tetrahedron, angles 99 to 115°]. Se has 2 In at 2.64 Å (81° apart) and 4 Tl at 3.43 Å. The shortest In–In distance is 3.45 Å.", "Formation energy: −0.511 eV per atom, from hcp Tl (space group P6_3/mmc), tetragonal In (space group I4/mmm) and trigonal Se (space group P3_121).", "Magnetism: no moments survive from a start with parallel spins.", "Band gap (vdW-DF3-opt2): 0.56 eV, direct, at the zone-boundary point k = (1, 0, 0). Spin–orbit coupling, which is left out, may narrow or close this gap. In our tests on 202 insulators with thallium, pooled over methods from PBE and r²SCAN to hybrids and G₀W₀, it took 0.15 eV off the gap in the median, and up to 1.0. Here k is in the reciprocal axes of the conventional cell."]}, "run_times": {"this_calculation": ["VASP, vdW-DF3-opt2 single point (8 atoms, 3×3×3 k-mesh, spin-polarised, light settings): 66 s on 16 vCPUs (AMD EPYC).", "The learned potential PET-OMat, finite-difference Hessian to precondition DFT's relaxation, 2 runs (8 atoms): 9 s each on 4 vCPUs (AMD EPYC).", "VASP, vdW-DF3-opt2 relaxation, 2 runs (8 atoms): 72 s (5×5×5 k-mesh, 3 steps) and 1.7 min (3×3×3 k-mesh, 4 steps) on 16 vCPUs (AMD EPYC).", "VASP, vdW-DF3-opt2 single point with band energies (8 atoms, 5×5×5 k-mesh, bands at 64 k-points): 67 s on 16 vCPUs (AMD EPYC).", "Together these used 84 vCPU-minutes."]}}